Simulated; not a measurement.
{"material": "amorphous Si₀.₆Zr₀.₄O₁.₇₁N₀.₁₉ on GaN", "family": "amorphous insulators on GaN and silicon carbide", "design": {"channel": "GaN", "host": "Si", "guest": "Zr", "share": 0.4, "nitrogen": 0.1}, "what": "one periodic stack of amorphous Si₀.₆Zr₀.₄O₁.₇₁N₀.₁₉ and GaN(0001), with two interfaces", "formula": "Ga120Zr16H18N128O77Si24", "method": "Quenched from the melt with the learned potential PET-MAD, and partly relaxed in r²SCAN with the channel's inner planes held. The barriers use this stack's line-up, HSE06 edges for the channel, and dielectric-dependent PBE0 edges for the vibrating glass. The channel is two mirrored halves, whose backs are capped with hydrogen and face each other across a gap.", "check_against_measurements": {"summary": "Barriers for holes were compared with 18 photoemission values from three groups, mostly of simple oxides on GaN. A change of insulator within one group's values was 0.63 eV off, against 1.03 eV for predicting no change, but among the metal oxides alone it was hardly better than predicting no change. Barriers for electrons failed the same check (1.6 eV off, no better than no change), and oxynitrides, the interface's own dipole and the other properties are unchecked.", "properties": {"barrier for holes": {"bar": "missed, with an error in a change of 0.63 eV, where 0.5 was allowed and predicting no change gives 1.03", "least_change_taken_as_resolved": "0.65 eV"}}, "failed": {"barrier for electrons": "an error in a change of 1.63 eV, against a bar of 0.50 and 1.60 for predicting no change"}}, "known_limit": "Against 12 measured cases on GaN and SiC, ten of this method's conduction edges were within about 0.8 eV, as often high as low. MgO's was about 3 eV too low, and that of an oxide of Al and Ti 1.5 eV too high. So a change in the barrier for electrons between insulators was no better than predicting none.", "caveats": ["By our own rule, a cell is partly crystallised if its cations' strongest Bragg peak is over half a perfect crystal's. Glassy ones have 0.15 to 0.4 of it, and some lie between.", "The hybrid's gaps of these glasses can miss those of real films by about 2 eV either way. Silica's is 9.9 eV against a measured 8.9 (Afanas'ev and Stesmans, 2000), and MgO's barriers on GaN are 2.3 eV for holes and 0.1 for electrons, against a measured 1.2 and 2.8 (Supardan and colleagues, 2019)."], "against_photoemission": "This very pair wasn't compared. In the check's SiO₂ on GaN, the barrier for holes is within 0.1 eV of the median of 2 series of measurements (whose values span 1.2 eV). Nitrogen moves the valence edge, and this design may miss by another amount.", "quench_ps": 13.8, "partly_crystallised": false, "strongest_bragg_peak_of_the_cations": 0.199, "barriers_ev": {"electrons": 2.784, "holes": 0.696}, "r2scan_gap_at_one_k_point_ev": 0.525, "largest_force_left_ev_angstrom": 0.105, "structure_from_learned_potential": {"lattice_angstrom": [[9.567, 5.524, 0.0], [-9.567, 5.524, 0.0], [0.0, 0.0, 46.353]], "sites_fractional": [["Ga", 0.0039, 0.5014, 0.6043], ["Ga", 0.1658, 0.8309, 0.6075], ["Ga", 0.0037, 0.9983, 0.6045], ["Ga", 0.1593, 0.3279, 0.6041], ["Ga", 0.343, 0.668, 0.6063], ["Ga", 0.3338, 0.1639, 0.6064], ["Ga", 0.4849, 0.4881, 0.6085], ["Ga", 0.6659, 0.8339, 0.6068], ["Ga", 0.5042, 0.0027, 0.6052], ["Ga", 0.6699, 0.3356, 0.6044], ["Ga", 0.8311, 0.6637, 0.6053], ["Ga", 0.834, 0.1698, 0.602], ["N", 0.1753, 0.6705, 0.5924], ["N", 0.3327, 0.9974, 0.5928], ["N", 0.1695, 0.1647, 0.5913], ["N", 0.327, 0.4943, 0.5915], ["N", 0.5044, 0.838, 0.5912], ["N", 0.4994, 0.3312, 0.5924], ["N", 0.6584, 0.6603, 0.5937], ["N", 0.8378, 0.003, 0.5911], ["N", 0.6675, 0.1691, 0.5899], ["N", 0.8351, 0.4999, 0.5907], ["N", 0.9996, 0.8293, 0.5914], ["N", 0.9988, 0.3351, 0.5895], ["Ga", 0.1688, 0.6679, 0.55], ["Ga", 0.3329, 0.9994, 0.5501], ["Ga", 0.1672, 0.1663, 0.5493], ["Ga", 0.333, 0.4996, 0.5496], ["Ga", 0.5009, 0.8341, 0.5495], ["Ga", 0.4996, 0.3335, 0.5499], ["Ga", 0.6649, 0.6655, 0.5506], ["Ga", 0.8339, 0.9999, 0.5492], ["Ga", 0.6665, 0.167, 0.5485], ["Ga", 0.8336, 0.4999, 0.5491], ["Ga", 0.0002, 0.8324, 0.5495], ["Ga", 0.0001, 0.334, 0.5483], ["N", 0.0, 0.5, 0.5355], ["N", 0.1667, 0.8333, 0.5355], ["N", 0.0, 0.0, 0.5355], ["N", 0.1667, 0.3333, 0.5355], ["N", 0.3333, 0.6667, 0.5355], ["N", 0.3333, 0.1667, 0.5355], ["N", 0.5, 0.5, 0.5355], ["N", 0.6667, 0.8333, 0.5355], ["N", 0.5, 0.0, 0.5355], ["N", 0.6667, 0.3333, 0.5355], ["N", 0.8333, 0.6667, 0.5355], ["N", 0.8333, 0.1667, 0.5355], ["Ga", 0.0, 0.5, 0.4932], ["Ga", 0.1667, 0.8333, 0.4932], ["Ga", 0.0, 0.0, 0.4932], ["Ga", 0.1667, 0.3333, 0.4932], ["Ga", 0.3333, 0.6667, 0.4932], ["Ga", 0.3333, 0.1667, 0.4932], ["Ga", 0.5, 0.5, 0.4932], ["Ga", 0.6667, 0.8333, 0.4932], ["Ga", 0.5, 0.0, 0.4932], ["Ga", 0.6667, 0.3333, 0.4932], ["Ga", 0.8333, 0.6667, 0.4932], ["Ga", 0.8333, 0.1667, 0.4932], ["N", 0.1667, 0.6667, 0.4794], ["N", 0.3333, 1.0, 0.4794], ["N", 0.1667, 0.1667, 0.4794], ["N", 0.3333, 0.5, 0.4794], ["N", 0.5, 0.8333, 0.4794], ["N", 0.5, 0.3333, 0.4794], ["N", 0.6667, 0.6667, 0.4794], ["N", 0.8333, 1.0, 0.4794], ["N", 0.6667, 0.1667, 0.4794], ["N", 0.8333, 0.5, 0.4794], ["N", 0.0, 0.8333, 0.4794], ["N", 1.0, 0.3333, 0.4794], ["Ga", 0.1667, 0.6667, 0.4372], ["Ga", 0.3333, 1.0, 0.4372], ["Ga", 0.1667, 0.1667, 0.4372], ["Ga", 0.3333, 0.5, 0.4372], ["Ga", 0.5, 0.8333, 0.4372], ["Ga", 0.5, 0.3333, 0.4372], ["Ga", 0.6667, 0.6667, 0.4372], ["Ga", 0.8333, 1.0, 0.4372], ["Ga", 0.6667, 0.1667, 0.4372], ["Ga", 0.8333, 0.5, 0.4372], ["Ga", 0.0, 0.8333, 0.4372], ["Ga", 1.0, 0.3333, 0.4372], ["N", 0.0, 0.5, 0.4234], ["N", 0.1667, 0.8333, 0.4234], ["N", 0.0, 0.0, 0.4234], ["N", 0.1667, 0.3333, 0.4234], ["N", 0.3333, 0.6667, 0.4234], ["N", 0.3333, 0.1667, 0.4234], ["N", 0.5, 0.5, 0.4234], ["N", 0.6667, 0.8333, 0.4234], ["N", 0.5, 0.0, 0.4234], ["N", 0.6667, 0.3333, 0.4234], ["N", 0.8333, 0.6667, 0.4234], ["N", 0.8333, 0.1667, 0.4234], ["Ga", 0.0, 0.5, 0.3812], ["Ga", 0.1667, 0.8333, 0.3812], ["Ga", 0.0, 0.0, 0.3812], ["Ga", 0.1667, 0.3333, 0.3812], ["Ga", 0.3333, 0.6667, 0.3812], ["Ga", 0.3333, 0.1667, 0.3812], ["Ga", 0.5, 0.5, 0.3812], ["Ga", 0.6667, 0.8333, 0.3812], ["Ga", 0.5, 0.0, 0.3812], ["Ga", 0.6667, 0.3333, 0.3812], ["Ga", 0.8333, 0.6667, 0.3812], ["Ga", 0.8333, 0.1667, 0.3812], ["N", 0.1667, 0.6667, 0.3674], ["N", 0.3333, 1.0, 0.3674], ["N", 0.1667, 0.1667, 0.3674], ["N", 0.3333, 0.5, 0.3674], ["N", 0.5, 0.8333, 0.3674], ["N", 0.5, 0.3333, 0.3674], ["N", 0.6667, 0.6667, 0.3674], ["N", 0.8333, 1.0, 0.3674], ["N", 0.6667, 0.1667, 0.3674], ["N", 0.8333, 0.5, 0.3674], ["N", 0.0, 0.8333, 0.3674], ["N", 1.0, 0.3333, 0.3674], ["H", 0.3333, 1.0, 0.3454], ["H", 0.1667, 0.1667, 0.3454], ["H", 0.3333, 0.5, 0.3454], ["H", 0.5, 0.8333, 0.3454], ["H", 0.6667, 0.6667, 0.3454], ["H", 0.6667, 0.1667, 0.3454], ["H", 0.8333, 0.5, 0.3454], ["H", 0.0, 0.8333, 0.3454], ["H", 1.0, 0.3333, 0.3454], ["Ga", 0.9988, 0.5012, 0.9985], ["Ga", 0.1594, 0.8345, 0.0014], ["Ga", 0.0037, 0.0059, 0.9991], ["Ga", 0.174, 0.3426, 0.0003], ["Ga", 0.3351, 0.6682, 0.0073], ["Ga", 0.3402, 0.1719, 0.0062], ["Ga", 0.5061, 0.5023, 0.9983], ["Ga", 0.6743, 0.8415, 0.0008], ["Ga", 0.4996, 0.0042, 0.9996], ["Ga", 0.6921, 0.3354, 0.9993], ["Ga", 0.8269, 0.6659, 0.9996], ["Ga", 0.8356, 0.1827, 0.0011], ["N", 0.1681, 0.6694, 0.0142], ["N", 0.3301, 0.9996, 0.0141], ["N", 0.1744, 0.1759, 0.0139], ["N", 0.3413, 0.504, 0.0147], ["N", 0.5023, 0.8381, 0.013], ["N", 0.5146, 0.3358, 0.012], ["N", 0.6641, 0.6703, 0.0144], ["N", 0.8411, 0.0143, 0.0132], ["N", 0.6622, 0.1619, 0.0158], ["N", 0.8408, 0.5081, 0.0146], ["N", 0.9924, 0.8347, 0.0141], ["N", 0.0105, 0.3416, 0.0144], ["Ga", 0.1647, 0.6661, 0.0567], ["Ga", 0.3331, 0.9987, 0.0567], ["Ga", 0.166, 0.1674, 0.0565], ["Ga", 0.3345, 0.4988, 0.0569], ["Ga", 0.5024, 0.8357, 0.0565], ["Ga", 0.5043, 0.3356, 0.0558], ["Ga", 0.6666, 0.667, 0.0559], ["Ga", 0.8351, 0.0026, 0.0556], ["Ga", 0.6663, 0.1665, 0.0568], ["Ga", 0.8345, 0.5013, 0.0561], ["Ga", 0.9976, 0.833, 0.0559], ["Ga", 0.0014, 0.3347, 0.0562], ["N", 0.0, 0.5, 0.0698], ["N", 0.1667, 0.8333, 0.0698], ["N", 0.0, 0.0, 0.0698], ["N", 0.1667, 0.3333, 0.0698], ["N", 0.3333, 0.6667, 0.0698], ["N", 0.3333, 0.1667, 0.0698], ["N", 0.5, 0.5, 0.0698], ["N", 0.6667, 0.8333, 0.0698], ["N", 0.5, 0.0, 0.0698], ["N", 0.6667, 0.3333, 0.0698], ["N", 0.8333, 0.6667, 0.0698], ["N", 0.8333, 0.1667, 0.0698], ["Ga", 0.0, 0.5, 0.1121], ["Ga", 0.1667, 0.8333, 0.1121], ["Ga", 0.0, 0.0, 0.1121], ["Ga", 0.1667, 0.3333, 0.1121], ["Ga", 0.3333, 0.6667, 0.1121], ["Ga", 0.3333, 0.1667, 0.1121], ["Ga", 0.5, 0.5, 0.1121], ["Ga", 0.6667, 0.8333, 0.1121], ["Ga", 0.5, 0.0, 0.1121], ["Ga", 0.6667, 0.3333, 0.1121], ["Ga", 0.8333, 0.6667, 0.1121], ["Ga", 0.8333, 0.1667, 0.1121], ["N", 0.1667, 0.6667, 0.1259], ["N", 0.3333, 1.0, 0.1259], ["N", 0.1667, 0.1667, 0.1259], ["N", 0.3333, 0.5, 0.1259], ["N", 0.5, 0.8333, 0.1259], ["N", 0.5, 0.3333, 0.1259], ["N", 0.6667, 0.6667, 0.1259], ["N", 0.8333, 1.0, 0.1259], ["N", 0.6667, 0.1667, 0.1259], ["N", 0.8333, 0.5, 0.1259], ["N", 0.0, 0.8333, 0.1259], ["N", 1.0, 0.3333, 0.1259], ["Ga", 0.1667, 0.6667, 0.1681], ["Ga", 0.3333, 1.0, 0.1681], ["Ga", 0.1667, 0.1667, 0.1681], ["Ga", 0.3333, 0.5, 0.1681], ["Ga", 0.5, 0.8333, 0.1681], ["Ga", 0.5, 0.3333, 0.1681], ["Ga", 0.6667, 0.6667, 0.1681], ["Ga", 0.8333, 1.0, 0.1681], ["Ga", 0.6667, 0.1667, 0.1681], ["Ga", 0.8333, 0.5, 0.1681], ["Ga", 0.0, 0.8333, 0.1681], ["Ga", 1.0, 0.3333, 0.1681], ["N", 0.0, 0.5, 0.1819], ["N", 0.1667, 0.8333, 0.1819], ["N", 0.0, 0.0, 0.1819], ["N", 0.1667, 0.3333, 0.1819], ["N", 0.3333, 0.6667, 0.1819], ["N", 0.3333, 0.1667, 0.1819], ["N", 0.5, 0.5, 0.1819], ["N", 0.6667, 0.8333, 0.1819], ["N", 0.5, 0.0, 0.1819], ["N", 0.6667, 0.3333, 0.1819], ["N", 0.8333, 0.6667, 0.1819], ["N", 0.8333, 0.1667, 0.1819], ["Ga", 0.0, 0.5, 0.2241], ["Ga", 0.1667, 0.8333, 0.2241], ["Ga", 0.0, 0.0, 0.2241], ["Ga", 0.1667, 0.3333, 0.2241], ["Ga", 0.3333, 0.6667, 0.2241], ["Ga", 0.3333, 0.1667, 0.2241], ["Ga", 0.5, 0.5, 0.2241], ["Ga", 0.6667, 0.8333, 0.2241], ["Ga", 0.5, 0.0, 0.2241], ["Ga", 0.6667, 0.3333, 0.2241], ["Ga", 0.8333, 0.6667, 0.2241], ["Ga", 0.8333, 0.1667, 0.2241], ["N", 0.1667, 0.6667, 0.2379], ["N", 0.3333, 1.0, 0.2379], ["N", 0.1667, 0.1667, 0.2379], ["N", 0.3333, 0.5, 0.2379], ["N", 0.5, 0.8333, 0.2379], ["N", 0.5, 0.3333, 0.2379], ["N", 0.6667, 0.6667, 0.2379], ["N", 0.8333, 1.0, 0.2379], ["N", 0.6667, 0.1667, 0.2379], ["N", 0.8333, 0.5, 0.2379], ["N", 0.0, 0.8333, 0.2379], ["N", 1.0, 0.3333, 0.2379], ["H", 0.3333, 1.0, 0.2599], ["H", 0.1667, 0.1667, 0.2599], ["H", 0.3333, 0.5, 0.2599], ["H", 0.5, 0.8333, 0.2599], ["H", 0.6667, 0.6667, 0.2599], ["H", 0.6667, 0.1667, 0.2599], ["H", 0.8333, 0.5, 0.2599], ["H", 0.0, 0.8333, 0.2599], ["H", 1.0, 0.3333, 0.2599], ["O", 0.3622, 0.6555, 0.7637], ["O", 0.5976, 0.2662, 0.7661], ["N", 0.4795, 0.4727, 0.9585], ["O", 0.3963, 0.1711, 0.8619], ["O", 0.1925, 0.2888, 0.8657], ["Zr", 0.8506, 0.9096, 0.864], ["O", 0.8205, 0.5289, 0.6939], ["Si", 0.0256, 0.7825, 0.8851], ["O", 0.023, 0.5138, 0.6432], ["O", 0.6755, 0.1618, 0.6915], ["O", 0.0733, 0.1252, 0.7495], ["O", 0.7153, 0.8675, 0.9632], ["Si", 0.6378, 0.552, 0.9396], ["Zr", 0.7967, 0.4615, 0.8858], ["N", 0.5093, 0.3217, 0.6917], ["O", 0.8286, 0.3147, 0.9735], ["O", 0.1912, 0.3968, 0.9614], ["Si", 0.3471, 0.2968, 0.782], ["O", 0.9509, 0.5415, 0.851], ["O", 0.2913, 0.5338, 0.6843], ["O", 0.6034, 0.9062, 0.7809], ["O", 0.0971, 0.7055, 0.8116], ["Zr", 0.1823, 0.9842, 0.6782], ["O", 0.2909, 0.0269, 0.9227], ["O", 0.8447, 0.0856, 0.8638], ["O", 0.4921, 0.3555, 0.8024], ["N", 0.22, 0.1989, 0.6933], ["O", 0.352, 0.533, 0.9151], ["O", 0.4772, 0.6917, 0.815], ["O", 0.9589, 0.89, 0.8305], ["Si", 0.6933, 0.7875, 0.7055], ["Zr", 0.868, 0.6625, 0.8221], ["Si", 0.6836, 0.0635, 0.718], ["O", 0.7416, 0.762, 0.7371], ["Si", 0.6411, 0.4089, 0.7835], ["O", 0.1508, 0.8277, 0.6478], ["O", 0.015, 0.347, 0.6891], ["Si", 0.0716, 0.7003, 0.7286], ["O", 0.4374, 0.5088, 0.8544], ["O", 0.6495, 0.9081, 0.7086], ["Zr", 0.2449, 0.4819, 0.8785], ["O", 0.8662, 0.6934, 0.8715], ["Si", 0.6704, 0.182, 0.6567], ["O", 0.662, 0.3272, 0.8603], ["Zr", 0.3425, 0.2944, 0.8431], ["O", 0.3615, 0.8437, 0.7976], ["Si", 0.8672, 0.9461, 0.6617], ["O", 0.3227, 0.1527, 0.6471], ["O", 0.0123, 0.6904, 0.9144], ["Zr", 0.6624, 0.5078, 0.6732], ["Si", 0.5583, 0.6546, 0.8389], ["O", 0.2765, 0.7589, 0.9291], ["Zr", 0.6124, 0.0946, 0.786], ["O", 0.9184, 0.6422, 0.7437], ["Si", 0.2063, 0.2388, 0.7284], ["O", 0.6761, 0.6231, 0.8266], ["O", 0.8443, 0.8461, 0.6889], ["Si", 0.9747, 0.2435, 0.6626], ["O", 0.96, 0.1129, 0.7994], ["O", 0.0561, 0.0314, 0.9619], ["O", 0.2264, 0.6056, 0.8489], ["O", 0.0725, 0.8096, 0.7037], ["Si", 0.5389, 0.1625, 0.8578], ["O", 0.8228, 0.9333, 0.9085], ["O", 0.8806, 0.7742, 0.7828], ["O", 0.6447, 0.7848, 0.8607], ["Zr", 0.9961, 0.6326, 0.6697], ["Si", 0.1146, 0.6528, 0.8442], ["N", 0.5794, 0.6419, 0.6876], ["Si", 0.2106, 0.8205, 0.7875], ["O", 0.7276, 0.8859, 0.6433], ["O", 0.1257, 0.8205, 0.9633], ["O", 0.8276, 0.148, 0.7353], ["O", 0.2667, 0.2714, 0.925], ["O", 0.658, 0.5304, 0.7616], ["Si", 0.1214, 0.7085, 0.941], ["O", 0.5465, 0.0413, 0.6435], ["O", 0.5483, 0.1027, 0.827], ["Zr", 0.4255, 0.96, 0.9232], ["O", 0.5607, 0.0577, 0.7391], ["Si", 0.4562, 0.7716, 0.788], ["O", 0.906, 0.0918, 0.6773], ["O", 0.5, 0.0307, 0.9612], ["O", 0.8016, 0.222, 0.791], ["O", 0.6687, 0.3223, 0.6453], ["Zr", 0.9785, 0.3644, 0.9355], ["Si", 0.3663, 0.2845, 0.6706], ["Zr", 0.0346, 0.9953, 0.7895], ["O", 0.8109, 0.3109, 0.9081], ["O", 0.8291, 0.6336, 0.6442], ["O", 0.9192, 0.1702, 0.9305], ["O", 0.7599, 0.5935, 0.9637], ["Si", 0.4338, 0.5837, 0.6664], ["O", 0.5962, 0.9129, 0.919], ["Si", 0.3267, 0.4224, 0.9402], ["O", 0.7794, 0.4758, 0.8027], ["Zr", 0.9618, 0.2376, 0.768], ["O", 0.4355, 0.6842, 0.6407], ["N", 0.1024, 0.5945, 0.7085], ["Zr", 0.4752, 0.1879, 0.7243], ["Zr", 0.7649, 0.0999, 0.8997], ["O", 0.0438, 0.9356, 0.8896], ["O", 0.0074, 0.9731, 0.6446], ["O", 0.3198, 0.4269, 0.7854], ["Si", 0.2438, 0.4898, 0.7651], ["O", 0.1805, 0.7645, 0.7551], ["N", 0.3451, 0.2469, 0.7483], ["Zr", 0.141, 0.0704, 0.9245], ["O", 0.1492, 0.7874, 0.8655], ["O", 0.0944, 0.4446, 0.7796], ["Si", 0.1526, 0.4753, 0.704], ["O", 0.3385, 0.0221, 0.7029], ["O", 0.642, 0.6821, 0.9225], ["Si", 0.8001, 0.6762, 0.7542], ["O", 0.0844, 0.4616, 0.9015], ["O", 0.2371, 0.1895, 0.8068], ["O", 0.051, 0.559, 0.9588], ["N", 0.191, 0.3938, 0.7332], ["O", 0.5567, 0.0807, 0.8864], ["O", 0.6663, 0.4664, 0.9147], ["N", 0.4324, 0.439, 0.6495], ["Si", 0.6889, 0.8412, 0.9293], ["O", 0.83, 0.216, 0.6434], ["O", 0.1978, 0.9563, 0.7897], ["O", 0.0986, 0.2787, 0.6409]]}, "structure_after_r2scan": {"lattice_angstrom": [[9.567, 5.524, 0.0], [-9.567, 5.524, 0.0], [0.0, 0.0, 46.353]], "sites_fractional": [["Ga", 0.0013, 0.499, 0.6038], ["Ga", 0.1624, 0.8277, 0.6072], ["Ga", 0.0003, 0.9953, 0.6048], ["Ga", 0.1558, 0.3242, 0.6041], ["Ga", 0.3398, 0.6645, 0.6061], ["Ga", 0.3305, 0.1607, 0.6064], ["Ga", 0.4812, 0.4846, 0.6085], ["Ga", 0.6637, 0.8309, 0.6061], ["Ga", 0.5007, 0.9989, 0.6047], ["Ga", 0.6671, 0.3322, 0.6043], ["Ga", 0.8275, 0.6603, 0.6054], ["Ga", 0.8313, 0.1673, 0.6018], ["N", 0.1729, 0.668, 0.5923], ["N", 0.3297, 0.9948, 0.5927], ["N", 0.1664, 0.1614, 0.5914], ["N", 0.3238, 0.491, 0.5914], ["N", 0.5016, 0.8343, 0.5911], ["N", 0.4966, 0.3282, 0.5925], ["N", 0.6553, 0.6569, 0.5935], ["N", 0.8355, 0.0007, 0.5911], ["N", 0.6649, 0.1662, 0.5897], ["N", 0.8324, 0.4972, 0.5906], ["N", 0.9962, 0.8266, 0.5915], ["N", 0.9963, 0.3325, 0.5894], ["Ga", 0.1686, 0.6678, 0.55], ["Ga", 0.3325, 0.9991, 0.5501], ["Ga", 0.1668, 0.1659, 0.5495], ["Ga", 0.3325, 0.4991, 0.5497], ["Ga", 0.5005, 0.8337, 0.5495], ["Ga", 0.4993, 0.3331, 0.55], ["Ga", 0.6645, 0.6649, 0.5507], ["Ga", 0.8338, 0.9998, 0.5492], ["Ga", 0.6662, 0.1668, 0.5485], ["Ga", 0.8333, 0.4997, 0.5491], ["Ga", 0.9997, 0.8321, 0.5496], ["Ga", 0.0, 0.3338, 0.5483], ["N", 0.0, 0.5, 0.5355], ["N", 0.1667, 0.8333, 0.5355], ["N", 0.0, 0.0, 0.5355], ["N", 0.1667, 0.3333, 0.5355], ["N", 0.3333, 0.6667, 0.5355], ["N", 0.3333, 0.1667, 0.5355], ["N", 0.5, 0.5, 0.5355], ["N", 0.6667, 0.8333, 0.5355], ["N", 0.5, 0.0, 0.5355], ["N", 0.6667, 0.3333, 0.5355], ["N", 0.8333, 0.6667, 0.5355], ["N", 0.8333, 0.1667, 0.5355], ["Ga", 0.0, 0.5, 0.4932], ["Ga", 0.1667, 0.8333, 0.4932], ["Ga", 0.0, 0.0, 0.4932], ["Ga", 0.1667, 0.3333, 0.4932], ["Ga", 0.3333, 0.6667, 0.4932], ["Ga", 0.3333, 0.1667, 0.4932], ["Ga", 0.5, 0.5, 0.4932], ["Ga", 0.6667, 0.8333, 0.4932], ["Ga", 0.5, 0.0, 0.4932], ["Ga", 0.6667, 0.3333, 0.4932], ["Ga", 0.8333, 0.6667, 0.4932], ["Ga", 0.8333, 0.1667, 0.4932], ["N", 0.1667, 0.6667, 0.4794], ["N", 0.3333, 1.0, 0.4794], ["N", 0.1667, 0.1667, 0.4794], ["N", 0.3333, 0.5, 0.4794], ["N", 0.5, 0.8333, 0.4794], ["N", 0.5, 0.3333, 0.4794], ["N", 0.6667, 0.6667, 0.4794], ["N", 0.8333, 1.0, 0.4794], ["N", 0.6667, 0.1667, 0.4794], ["N", 0.8333, 0.5, 0.4794], ["N", 0.0, 0.8333, 0.4794], ["N", 1.0, 0.3333, 0.4794], ["Ga", 0.1667, 0.6667, 0.4372], ["Ga", 0.3333, 1.0, 0.4372], ["Ga", 0.1667, 0.1667, 0.4372], ["Ga", 0.3333, 0.5, 0.4372], ["Ga", 0.5, 0.8333, 0.4372], ["Ga", 0.5, 0.3333, 0.4372], ["Ga", 0.6667, 0.6667, 0.4372], ["Ga", 0.8333, 1.0, 0.4372], ["Ga", 0.6667, 0.1667, 0.4372], ["Ga", 0.8333, 0.5, 0.4372], ["Ga", 0.0, 0.8333, 0.4372], ["Ga", 1.0, 0.3333, 0.4372], ["N", 0.0, 0.5, 0.4234], ["N", 0.1667, 0.8333, 0.4234], ["N", 0.0, 0.0, 0.4234], ["N", 0.1667, 0.3333, 0.4234], ["N", 0.3333, 0.6667, 0.4234], ["N", 0.3333, 0.1667, 0.4234], ["N", 0.5, 0.5, 0.4234], ["N", 0.6667, 0.8333, 0.4234], ["N", 0.5, 0.0, 0.4234], ["N", 0.6667, 0.3333, 0.4234], ["N", 0.8333, 0.6667, 0.4234], ["N", 0.8333, 0.1667, 0.4234], ["Ga", 0.0, 0.5, 0.3812], ["Ga", 0.1667, 0.8333, 0.3812], ["Ga", 0.0, 0.0, 0.3812], ["Ga", 0.1667, 0.3333, 0.3812], ["Ga", 0.3333, 0.6667, 0.3812], ["Ga", 0.3333, 0.1667, 0.3812], ["Ga", 0.5, 0.5, 0.3812], ["Ga", 0.6667, 0.8333, 0.3812], ["Ga", 0.5, 0.0, 0.3812], ["Ga", 0.6667, 0.3333, 0.3812], ["Ga", 0.8333, 0.6667, 0.3812], ["Ga", 0.8333, 0.1667, 0.3812], ["N", 0.1667, 0.6667, 0.3674], ["N", 0.3333, 1.0, 0.3674], ["N", 0.1667, 0.1667, 0.3674], ["N", 0.3333, 0.5, 0.3674], ["N", 0.5, 0.8333, 0.3674], ["N", 0.5, 0.3333, 0.3674], ["N", 0.6667, 0.6667, 0.3674], ["N", 0.8333, 1.0, 0.3674], ["N", 0.6667, 0.1667, 0.3674], ["N", 0.8333, 0.5, 0.3674], ["N", 0.0, 0.8333, 0.3674], ["N", 1.0, 0.3333, 0.3674], ["H", 0.3333, 1.0, 0.3454], ["H", 0.1667, 0.1667, 0.3454], ["H", 0.3333, 0.5, 0.3454], ["H", 0.5, 0.8333, 0.3454], ["H", 0.6667, 0.6667, 0.3454], ["H", 0.6667, 0.1667, 0.3454], ["H", 0.8333, 0.5, 0.3454], ["H", 0.0, 0.8333, 0.3454], ["H", 1.0, 0.3333, 0.3454], ["Ga", 0.0008, 0.5013, 0.9975], ["Ga", 0.1579, 0.8328, 0.0011], ["Ga", 0.002, 0.0034, 0.9987], ["Ga", 0.1714, 0.3403, 0.0002], ["Ga", 0.3344, 0.6674, 0.0067], ["Ga", 0.3389, 0.1698, 0.0049], ["Ga", 0.5042, 0.5013, 0.9981], ["Ga", 0.6715, 0.8393, 0.0004], ["Ga", 0.4962, 0.0031, 0.9982], ["Ga", 0.6884, 0.3308, 0.9987], ["Ga", 0.8265, 0.6652, 0.9988], ["Ga", 0.8335, 0.1786, 0.0006], ["N", 0.1674, 0.6682, 0.0141], ["N", 0.3279, 0.9979, 0.0141], ["N", 0.1728, 0.1736, 0.0135], ["N", 0.3392, 0.5025, 0.0147], ["N", 0.5005, 0.838, 0.0129], ["N", 0.5129, 0.3344, 0.0119], ["N", 0.6634, 0.6692, 0.0142], ["N", 0.8388, 0.0112, 0.013], ["N", 0.6604, 0.1597, 0.0154], ["N", 0.8391, 0.5043, 0.0133], ["N", 0.991, 0.8332, 0.0142], ["N", 0.0079, 0.3404, 0.0142], ["Ga", 0.1647, 0.6661, 0.0564], ["Ga", 0.3329, 0.9988, 0.0564], ["Ga", 0.1661, 0.1672, 0.0562], ["Ga", 0.3343, 0.4989, 0.0567], ["Ga", 0.502, 0.8359, 0.0561], ["Ga", 0.5038, 0.335, 0.0555], ["Ga", 0.6665, 0.667, 0.0557], ["Ga", 0.8348, 0.0024, 0.0554], ["Ga", 0.6657, 0.166, 0.0565], ["Ga", 0.8344, 0.5009, 0.0555], ["Ga", 0.9973, 0.8329, 0.0558], ["Ga", 0.001, 0.3347, 0.0559], ["N", 0.0, 0.5, 0.0698], ["N", 0.1667, 0.8333, 0.0698], ["N", 0.0, 0.0, 0.0698], ["N", 0.1667, 0.3333, 0.0698], ["N", 0.3333, 0.6667, 0.0698], ["N", 0.3333, 0.1667, 0.0698], ["N", 0.5, 0.5, 0.0698], ["N", 0.6667, 0.8333, 0.0698], ["N", 0.5, 0.0, 0.0698], ["N", 0.6667, 0.3333, 0.0698], ["N", 0.8333, 0.6667, 0.0698], ["N", 0.8333, 0.1667, 0.0698], ["Ga", 0.0, 0.5, 0.1121], ["Ga", 0.1667, 0.8333, 0.1121], ["Ga", 0.0, 0.0, 0.1121], ["Ga", 0.1667, 0.3333, 0.1121], ["Ga", 0.3333, 0.6667, 0.1121], ["Ga", 0.3333, 0.1667, 0.1121], ["Ga", 0.5, 0.5, 0.1121], ["Ga", 0.6667, 0.8333, 0.1121], ["Ga", 0.5, 0.0, 0.1121], ["Ga", 0.6667, 0.3333, 0.1121], ["Ga", 0.8333, 0.6667, 0.1121], ["Ga", 0.8333, 0.1667, 0.1121], ["N", 0.1667, 0.6667, 0.1259], ["N", 0.3333, 1.0, 0.1259], ["N", 0.1667, 0.1667, 0.1259], ["N", 0.3333, 0.5, 0.1259], ["N", 0.5, 0.8333, 0.1259], ["N", 0.5, 0.3333, 0.1259], ["N", 0.6667, 0.6667, 0.1259], ["N", 0.8333, 1.0, 0.1259], ["N", 0.6667, 0.1667, 0.1259], ["N", 0.8333, 0.5, 0.1259], ["N", 0.0, 0.8333, 0.1259], ["N", 1.0, 0.3333, 0.1259], ["Ga", 0.1667, 0.6667, 0.1681], ["Ga", 0.3333, 1.0, 0.1681], ["Ga", 0.1667, 0.1667, 0.1681], ["Ga", 0.3333, 0.5, 0.1681], ["Ga", 0.5, 0.8333, 0.1681], ["Ga", 0.5, 0.3333, 0.1681], ["Ga", 0.6667, 0.6667, 0.1681], ["Ga", 0.8333, 1.0, 0.1681], ["Ga", 0.6667, 0.1667, 0.1681], ["Ga", 0.8333, 0.5, 0.1681], ["Ga", 0.0, 0.8333, 0.1681], ["Ga", 1.0, 0.3333, 0.1681], ["N", 0.0, 0.5, 0.1819], ["N", 0.1667, 0.8333, 0.1819], ["N", 0.0, 0.0, 0.1819], ["N", 0.1667, 0.3333, 0.1819], ["N", 0.3333, 0.6667, 0.1819], ["N", 0.3333, 0.1667, 0.1819], ["N", 0.5, 0.5, 0.1819], ["N", 0.6667, 0.8333, 0.1819], ["N", 0.5, 0.0, 0.1819], ["N", 0.6667, 0.3333, 0.1819], ["N", 0.8333, 0.6667, 0.1819], ["N", 0.8333, 0.1667, 0.1819], ["Ga", 0.0, 0.5, 0.2241], ["Ga", 0.1667, 0.8333, 0.2241], ["Ga", 0.0, 0.0, 0.2241], ["Ga", 0.1667, 0.3333, 0.2241], ["Ga", 0.3333, 0.6667, 0.2241], ["Ga", 0.3333, 0.1667, 0.2241], ["Ga", 0.5, 0.5, 0.2241], ["Ga", 0.6667, 0.8333, 0.2241], ["Ga", 0.5, 0.0, 0.2241], ["Ga", 0.6667, 0.3333, 0.2241], ["Ga", 0.8333, 0.6667, 0.2241], ["Ga", 0.8333, 0.1667, 0.2241], ["N", 0.1667, 0.6667, 0.2379], ["N", 0.3333, 1.0, 0.2379], ["N", 0.1667, 0.1667, 0.2379], ["N", 0.3333, 0.5, 0.2379], ["N", 0.5, 0.8333, 0.2379], ["N", 0.5, 0.3333, 0.2379], ["N", 0.6667, 0.6667, 0.2379], ["N", 0.8333, 1.0, 0.2379], ["N", 0.6667, 0.1667, 0.2379], ["N", 0.8333, 0.5, 0.2379], ["N", 0.0, 0.8333, 0.2379], ["N", 1.0, 0.3333, 0.2379], ["H", 0.3333, 1.0, 0.2599], ["H", 0.1667, 0.1667, 0.2599], ["H", 0.3333, 0.5, 0.2599], ["H", 0.5, 0.8333, 0.2599], ["H", 0.6667, 0.6667, 0.2599], ["H", 0.6667, 0.1667, 0.2599], ["H", 0.8333, 0.5, 0.2599], ["H", 0.0, 0.8333, 0.2599], ["H", 1.0, 0.3333, 0.2599], ["O", 0.343, 0.6468, 0.7626], ["O", 0.5819, 0.2537, 0.7664], ["N", 0.4761, 0.4722, 0.9585], ["O", 0.3825, 0.1664, 0.8608], ["O", 0.1736, 0.2797, 0.8675], ["Zr", 0.8273, 0.8943, 0.863], ["O", 0.8103, 0.5118, 0.6929], ["Si", 0.0077, 0.7774, 0.8854], ["O", 0.0162, 0.5087, 0.6427], ["O", 0.666, 0.1522, 0.6912], ["O", 0.0589, 0.111, 0.7493], ["O", 0.6918, 0.8679, 0.9624], ["Si", 0.6335, 0.5531, 0.9394], ["Zr", 0.7908, 0.4526, 0.8866], ["N", 0.498, 0.3094, 0.6913], ["O", 0.8252, 0.2966, 0.9712], ["O", 0.1852, 0.3892, 0.9613], ["Si", 0.3324, 0.2866, 0.7817], ["O", 0.9378, 0.5327, 0.8517], ["O", 0.2789, 0.5216, 0.6841], ["O", 0.5864, 0.8945, 0.7797], ["O", 0.0808, 0.6953, 0.8121], ["Zr", 0.1708, 0.9737, 0.6779], ["O", 0.2529, 0.0119, 0.9202], ["O", 0.8131, 0.0676, 0.8617], ["O", 0.4743, 0.3402, 0.8027], ["N", 0.2076, 0.1891, 0.693], ["O", 0.3368, 0.5229, 0.9152], ["O", 0.4589, 0.681, 0.814], ["O", 0.9324, 0.8758, 0.83], ["Si", 0.6811, 0.7767, 0.7056], ["Zr", 0.8487, 0.6489, 0.8222], ["Si", 0.6726, 0.0539, 0.7178], ["O", 0.729, 0.7493, 0.7371], ["Si", 0.6239, 0.3952, 0.7841], ["O", 0.1422, 0.8206, 0.6475], ["O", 0.0041, 0.3404, 0.6883], ["Si", 0.0573, 0.6899, 0.7285], ["O", 0.4139, 0.4975, 0.8533], ["O", 0.6384, 0.8982, 0.7084], ["Zr", 0.2285, 0.4756, 0.8786], ["O", 0.8491, 0.6828, 0.8716], ["Si", 0.6623, 0.1746, 0.6566], ["O", 0.6523, 0.3219, 0.8612], ["Zr", 0.3193, 0.2834, 0.8428], ["O", 0.3456, 0.8352, 0.797], ["Si", 0.8572, 0.9368, 0.662], ["O", 0.3113, 0.1437, 0.647], ["O", 0.9971, 0.6865, 0.9146], ["Zr", 0.6515, 0.4962, 0.6737], ["Si", 0.5378, 0.6419, 0.8379], ["O", 0.2641, 0.7589, 0.9277], ["Zr", 0.5974, 0.083, 0.7857], ["O", 0.9003, 0.6258, 0.7423], ["Si", 0.1927, 0.2273, 0.7281], ["O", 0.6557, 0.6106, 0.8257], ["O", 0.8322, 0.8359, 0.689], ["Si", 0.9651, 0.2339, 0.6625], ["O", 0.9402, 0.0974, 0.799], ["O", 0.038, 0.0271, 0.9609], ["O", 0.2143, 0.6024, 0.8493], ["O", 0.0585, 0.7984, 0.7033], ["Si", 0.5256, 0.1587, 0.8573], ["O", 0.7989, 0.9282, 0.9084], ["O", 0.8691, 0.7586, 0.7826], ["O", 0.6218, 0.7692, 0.8604], ["Zr", 0.986, 0.6228, 0.6695], ["Si", 0.1003, 0.6474, 0.8449], ["N", 0.5679, 0.6312, 0.6877], ["Si", 0.1936, 0.8131, 0.7884], ["O", 0.7196, 0.8774, 0.6431], ["O", 0.1119, 0.8102, 0.9638], ["O", 0.8181, 0.1396, 0.7346], ["O", 0.2701, 0.265, 0.9262], ["O", 0.643, 0.517, 0.762], ["Si", 0.109, 0.7027, 0.9403], ["O", 0.5391, 0.0349, 0.643], ["O", 0.536, 0.0976, 0.8269], ["Zr", 0.4006, 0.9648, 0.922], ["O", 0.5499, 0.0488, 0.7387], ["Si", 0.438, 0.7614, 0.7871], ["O", 0.8963, 0.0829, 0.6774], ["O", 0.4803, 0.0352, 0.9606], ["O", 0.7872, 0.2114, 0.7901], ["O", 0.661, 0.315, 0.645], ["Zr", 0.9743, 0.352, 0.9343], ["Si", 0.3548, 0.275, 0.6706], ["Zr", 0.0178, 0.9839, 0.7887], ["O", 0.7992, 0.2954, 0.9092], ["O", 0.8198, 0.6264, 0.6442], ["O", 0.9578, 0.1782, 0.9209], ["O", 0.76, 0.6039, 0.9627], ["Si", 0.4228, 0.5739, 0.6666], ["O", 0.5726, 0.907, 0.9181], ["Si", 0.3219, 0.416, 0.9403], ["O", 0.7617, 0.462, 0.8036], ["Zr", 0.9479, 0.2269, 0.768], ["O", 0.4252, 0.6749, 0.6409], ["N", 0.094, 0.5869, 0.709], ["Zr", 0.4615, 0.1763, 0.7242], ["Zr", 0.7474, 0.0888, 0.8981], ["O", 0.0182, 0.9281, 0.8886], ["O", 0.9978, 0.964, 0.6449], ["O", 0.3168, 0.4236, 0.7836], ["Si", 0.2307, 0.4794, 0.7647], ["O", 0.1606, 0.7637, 0.7556], ["N", 0.3304, 0.2339, 0.7481], ["Zr", 0.1084, 0.0769, 0.9225], ["O", 0.1311, 0.7826, 0.8655], ["O", 0.0837, 0.4315, 0.7805], ["Si", 0.141, 0.4658, 0.7039], ["O", 0.3272, 0.0115, 0.7024], ["O", 0.6265, 0.6775, 0.9221], ["Si", 0.7856, 0.6616, 0.7541], ["O", 0.0693, 0.4689, 0.901], ["O", 0.2158, 0.1847, 0.8062], ["O", 0.0447, 0.5513, 0.9577], ["N", 0.1759, 0.3814, 0.733], ["O", 0.5401, 0.0755, 0.8859], ["O", 0.6628, 0.4648, 0.9153], ["N", 0.4233, 0.4303, 0.6493], ["Si", 0.663, 0.8341, 0.9287], ["O", 0.8214, 0.2076, 0.6432], ["O", 0.1831, 0.9499, 0.7924], ["O", 0.0871, 0.267, 0.6404]]}, "definitions": "The barrier for holes is the channel's valence edge less the insulator's, and that for electrons is the insulator's conduction edge less the channel's. By our own rule, the glass's valence edge passes over one filled level for every 20 anions, which in oxides usually puts it 0.2 to 0.7 eV under the highest, and with nitrogen can put it further. Its conduction edge passes over up to as many empty levels that are spread over fewer than ten atoms.", "run_times": ["r²SCAN and HSE06 on the channel's crystal (4 atoms): 11 s on 16 vCPUs (Intel Xeon).", "melt, quench and vibrations of the glass with PET-MAD, 6 runs (110 atoms): 1,999 to 2,077 s each on 4 vCPUs (AMD EPYC).", "r²SCAN relaxation of the glass in the DFT code, 6 runs (110 atoms): 209 to 580 s each on 16 vCPUs (Intel Xeon).", "levels of the glass in the DFT code, once with HSE06 and twice with dielectric-dependent PBE0, 6 runs (110 atoms): 206 to 447 s each on 16 vCPUs (AMD EPYC, Intel Xeon).", "melt and quench of the insulator on the channel with PET-MAD, 10 runs (293 atoms): 727 to 2,037 s each on 16 vCPUs (AMD EPYC, Intel Xeon).", "r²SCAN relaxation of the stack in the DFT code, 10 runs (383 atoms): 413 to 1,326 s each on 16 vCPUs (AMD EPYC, Intel Xeon)."]}